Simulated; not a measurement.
{"series": "A film of wurtzite Al₀.₆₇Sc₀.₃₃N (0001), 8 cation planes thick, at +2% strain, between two like electrodes", "what_changes": "both electrodes", "about": "These values are gathered from the members' own records, and the series may have further members that aren't given here. A pair of members is compared in the methods that have both. The methods disagree on it if two put it in opposite orders, each by more than any stated margin, and it's otherwise too close to tell if one is within that margin. Signs are counted likewise. A percentage is null where the mean size is within the margin. Agreement between methods doesn't show that they're right.", "quantities": [{"quantity": "the electron barrier at the top electrode, with the polarisation pointing towards it, with HSE06's band edges, in eV", "methods_and_checks": ["Each is a shorted, periodic stack at 0 K, relaxed in r²SCAN+rVV10 in VASP from one domain, with interfaces that the learned potential PET-MAD proposed. The other methods are single points on that structure. The electrodes are strained onto the film, by amounts and in cells that can differ between members. An alloy is one ordered arrangement. A stack with an electrode of pure Fe, Co or Ni has collinear spin, and any other has no spin, even if it's magnetic. A barrier is the distance from the Fermi level to the film's band edge, extrapolated to its outermost cations along the straight line of the electrostatic potential at its middle's atoms, whose slope is the field. In a polar (001) fluorite that line is fitted with a tail from each face, which falls to 31% a plane, so its field is the one that the middle would have without the faces' distortions. The values with HSE06's edges are r²SCAN+rVV10's, moved by HSE06's shift of the edge in the film's bulk, so for one bulk their changes are r²SCAN+rVV10's own. These ideal interfaces miss our marks against measured ones, which are rough, oxidised and full of defects. Our 52 barriers with HSE06's edges are a mean of 0.6 eV (28%) off, counting three that we couldn't calculate as wholly wrong, and their changes between electrodes 0.47 eV (94%), with 71% of signs right. In GaN the Fermi level always came out too near the valence band, by up to 1.2 eV. In our own tests, HSE06 in the whole stack differed from its edges alone by a mean of 0.15 eV, and by up to 0.7 (25%). An electrode twice as thick moved two stacks' barriers by up to 0.07 eV (3%), and Quantum ESPRESSO matched VASP's PBEsol barriers to a mean of 0.01 eV (under 1%). Faces of nearly the same energy can have very different barriers, and the search can miss a lower one. Between HfO₂, Hf₀.₅Zr₀.₅O₂ and ZrO₂ on one electrode, beyond the usual shift between those films, 30% of the barriers differed by over 0.25 eV (14% of their mean), and the worst by 2.5 eV, which can reverse the change on switching. So such a difference may come from the face that was found, and not from the film or electrode."], "members": [{"member": "Mo(110)", "note": "Its cell has 86 Å², with an electrode strained by up to 6%.", "HSE06's edges on r²SCAN+rVV10's line-up": 1.35}, {"member": "Pt(111)", "note": "Its cell has 29 Å², with an electrode strained by up to 4%.", "HSE06's edges on r²SCAN+rVV10's line-up": 2.03}, {"member": "Ti-ended TiN(111)", "note": "Its cell has 29 Å², with an electrode strained by up to 4%. It has doubts on a band edge that may pin a lower method.", "HSE06's edges on r²SCAN+rVV10's line-up": 1.83}]}, {"quantity": "the electron barrier at the top electrode, with the polarisation pointing towards it, in eV", "methods_and_checks": ["Each is a shorted, periodic stack at 0 K, relaxed in r²SCAN+rVV10 in VASP from one domain, with interfaces that the learned potential PET-MAD proposed. The other methods are single points on that structure. The electrodes are strained onto the film, by amounts and in cells that can differ between members. An alloy is one ordered arrangement. A stack with an electrode of pure Fe, Co or Ni has collinear spin, and any other has no spin, even if it's magnetic. A barrier is the distance from the Fermi level to the film's band edge, extrapolated to its outermost cations along the straight line of the electrostatic potential at its middle's atoms, whose slope is the field. In a polar (001) fluorite that line is fitted with a tail from each face, which falls to 31% a plane, so its field is the one that the middle would have without the faces' distortions. These ideal interfaces miss our marks against measured ones, which are rough, oxidised and full of defects. Our 52 barriers with HSE06's edges are a mean of 0.6 eV (28%) off, counting three that we couldn't calculate as wholly wrong, and their changes between electrodes 0.47 eV (94%), with 71% of signs right. In GaN the Fermi level always came out too near the valence band, by up to 1.2 eV. In our own tests, HSE06 in the whole stack differed from its edges alone by a mean of 0.15 eV, and by up to 0.7 (25%). An electrode twice as thick moved two stacks' barriers by up to 0.07 eV (3%), and Quantum ESPRESSO matched VASP's PBEsol barriers to a mean of 0.01 eV (under 1%). Faces of nearly the same energy can have very different barriers, and the search can miss a lower one. Between HfO₂, Hf₀.₅Zr₀.₅O₂ and ZrO₂ on one electrode, beyond the usual shift between those films, 30% of the barriers differed by over 0.25 eV (14% of their mean), and the worst by 2.5 eV, which can reverse the change on switching. So such a difference may come from the face that was found, and not from the film or electrode."], "members": [{"member": "Mo(110)", "note": "Its cell has 86 Å², with an electrode strained by up to 6%.", "r²SCAN+rVV10": 1.02, "PBEsol": 0.78, "LDA": 0.73, "RPBE": 0.88, "TASK": 1.36}, {"member": "Pt(111)", "note": "Its cell has 29 Å², with an electrode strained by up to 4%.", "r²SCAN+rVV10": 1.7, "PBEsol": 1.4, "LDA": 1.35, "RPBE": 1.5, "TASK": 2.18}, {"member": "Ti-ended TiN(111)", "note": "Its cell has 29 Å², with an electrode strained by up to 4%. It has doubts on a band edge that may pin a lower method.", "r²SCAN+rVV10": 1.5, "PBEsol": 1.24, "LDA": 1.18, "RPBE": 1.34, "TASK": 1.83}], "agreement": {"margin": 0.05, "all methods": {"on_each_member's_sign": {"agree": 3, "disagree": 0}, "on_each_pair's_order": {"agree": 3, "disagree": 0}}, "PBEsol against r²SCAN+rVV10": {"on_each_member's_sign": {"agree": 3, "disagree": 0}, "on_each_pair's_order": {"agree": 3, "disagree": 0}, "mean_difference": -0.267, "mean_absolute_difference_as_percent_of_the_mean_size": 19.0, "mean_absolute_difference_in_changes_between_members_as_percent_of_their_mean_size": 8.8}, "LDA against r²SCAN+rVV10": {"on_each_member's_sign": {"agree": 3, "disagree": 0}, "on_each_pair's_order": {"agree": 3, "disagree": 0}, "mean_difference": -0.32, "mean_absolute_difference_as_percent_of_the_mean_size": 22.7, "mean_absolute_difference_in_changes_between_members_as_percent_of_their_mean_size": 8.8}, "RPBE against r²SCAN+rVV10": {"on_each_member's_sign": {"agree": 3, "disagree": 0}, "on_each_pair's_order": {"agree": 3, "disagree": 0}, "mean_difference": -0.167, "mean_absolute_difference_as_percent_of_the_mean_size": 11.8, "mean_absolute_difference_in_changes_between_members_as_percent_of_their_mean_size": 8.8}, "TASK against r²SCAN+rVV10": {"on_each_member's_sign": {"agree": 3, "disagree": 0}, "on_each_pair's_order": {"agree": 3, "disagree": 0}, "mean_difference": 0.383, "mean_absolute_difference_as_percent_of_the_mean_size": 27.3, "mean_absolute_difference_in_changes_between_members_as_percent_of_their_mean_size": 22.1}}}, {"quantity": "the electron barrier at the top electrode, with the polarisation pointing away from it, with HSE06's band edges, in eV", "methods_and_checks": ["Each is a shorted, periodic stack at 0 K, relaxed in r²SCAN+rVV10 in VASP from one domain, with interfaces that the learned potential PET-MAD proposed. The other methods are single points on that structure. The electrodes are strained onto the film, by amounts and in cells that can differ between members. An alloy is one ordered arrangement. A stack with an electrode of pure Fe, Co or Ni has collinear spin, and any other has no spin, even if it's magnetic. A barrier is the distance from the Fermi level to the film's band edge, extrapolated to its outermost cations along the straight line of the electrostatic potential at its middle's atoms, whose slope is the field. In a polar (001) fluorite that line is fitted with a tail from each face, which falls to 31% a plane, so its field is the one that the middle would have without the faces' distortions. The values with HSE06's edges are r²SCAN+rVV10's, moved by HSE06's shift of the edge in the film's bulk, so for one bulk their changes are r²SCAN+rVV10's own. These ideal interfaces miss our marks against measured ones, which are rough, oxidised and full of defects. Our 52 barriers with HSE06's edges are a mean of 0.6 eV (28%) off, counting three that we couldn't calculate as wholly wrong, and their changes between electrodes 0.47 eV (94%), with 71% of signs right. In GaN the Fermi level always came out too near the valence band, by up to 1.2 eV. In our own tests, HSE06 in the whole stack differed from its edges alone by a mean of 0.15 eV, and by up to 0.7 (25%). An electrode twice as thick moved two stacks' barriers by up to 0.07 eV (3%), and Quantum ESPRESSO matched VASP's PBEsol barriers to a mean of 0.01 eV (under 1%). Faces of nearly the same energy can have very different barriers, and the search can miss a lower one. Between HfO₂, Hf₀.₅Zr₀.₅O₂ and ZrO₂ on one electrode, beyond the usual shift between those films, 30% of the barriers differed by over 0.25 eV (14% of their mean), and the worst by 2.5 eV, which can reverse the change on switching. So such a difference may come from the face that was found, and not from the film or electrode."], "members": [{"member": "Mo(110)", "note": "Its cell has 86 Å², with an electrode strained by up to 6%.", "HSE06's edges on r²SCAN+rVV10's line-up": 1.1}, {"member": "Pt(111)", "note": "Its cell has 29 Å², with an electrode strained by up to 4%.", "HSE06's edges on r²SCAN+rVV10's line-up": 1.93}, {"member": "Ti-ended TiN(111)", "note": "Its cell has 29 Å², with an electrode strained by up to 4%. It has doubts on a band edge that may pin a lower method.", "HSE06's edges on r²SCAN+rVV10's line-up": 0.78}]}, {"quantity": "the electron barrier at the top electrode, with the polarisation pointing away from it, in eV", "methods_and_checks": ["Each is a shorted, periodic stack at 0 K, relaxed in r²SCAN+rVV10 in VASP from one domain, with interfaces that the learned potential PET-MAD proposed. The other methods are single points on that structure. The electrodes are strained onto the film, by amounts and in cells that can differ between members. An alloy is one ordered arrangement. A stack with an electrode of pure Fe, Co or Ni has collinear spin, and any other has no spin, even if it's magnetic. A barrier is the distance from the Fermi level to the film's band edge, extrapolated to its outermost cations along the straight line of the electrostatic potential at its middle's atoms, whose slope is the field. In a polar (001) fluorite that line is fitted with a tail from each face, which falls to 31% a plane, so its field is the one that the middle would have without the faces' distortions. These ideal interfaces miss our marks against measured ones, which are rough, oxidised and full of defects. Our 52 barriers with HSE06's edges are a mean of 0.6 eV (28%) off, counting three that we couldn't calculate as wholly wrong, and their changes between electrodes 0.47 eV (94%), with 71% of signs right. In GaN the Fermi level always came out too near the valence band, by up to 1.2 eV. In our own tests, HSE06 in the whole stack differed from its edges alone by a mean of 0.15 eV, and by up to 0.7 (25%). An electrode twice as thick moved two stacks' barriers by up to 0.07 eV (3%), and Quantum ESPRESSO matched VASP's PBEsol barriers to a mean of 0.01 eV (under 1%). Faces of nearly the same energy can have very different barriers, and the search can miss a lower one. Between HfO₂, Hf₀.₅Zr₀.₅O₂ and ZrO₂ on one electrode, beyond the usual shift between those films, 30% of the barriers differed by over 0.25 eV (14% of their mean), and the worst by 2.5 eV, which can reverse the change on switching. So such a difference may come from the face that was found, and not from the film or electrode."], "members": [{"member": "Mo(110)", "note": "Its cell has 86 Å², with an electrode strained by up to 6%.", "r²SCAN+rVV10": 0.77, "PBEsol": 0.56, "LDA": 0.53, "RPBE": 0.65, "TASK": 1.08}, {"member": "Pt(111)", "note": "Its cell has 29 Å², with an electrode strained by up to 4%.", "r²SCAN+rVV10": 1.6, "PBEsol": 1.3, "LDA": 1.27, "RPBE": 1.4, "TASK": 2.06}, {"member": "Ti-ended TiN(111)", "note": "Its cell has 29 Å², with an electrode strained by up to 4%. It has doubts on a band edge that may pin a lower method.", "r²SCAN+rVV10": 0.45, "PBEsol": 0.3, "LDA": 0.28, "RPBE": 0.37, "TASK": 0.66}], "agreement": {"margin": 0.05, "all methods": {"on_each_member's_sign": {"agree": 3, "disagree": 0}, "on_each_pair's_order": {"agree": 3, "disagree": 0}}, "PBEsol against r²SCAN+rVV10": {"on_each_member's_sign": {"agree": 3, "disagree": 0}, "on_each_pair's_order": {"agree": 3, "disagree": 0}, "mean_difference": -0.22, "mean_absolute_difference_as_percent_of_the_mean_size": 23.4, "mean_absolute_difference_in_changes_between_members_as_percent_of_their_mean_size": 13.0}, "LDA against r²SCAN+rVV10": {"on_each_member's_sign": {"agree": 3, "disagree": 0}, "on_each_pair's_order": {"agree": 3, "disagree": 0}, "mean_difference": -0.247, "mean_absolute_difference_as_percent_of_the_mean_size": 26.2, "mean_absolute_difference_in_changes_between_members_as_percent_of_their_mean_size": 13.9}, "RPBE against r²SCAN+rVV10": {"on_each_member's_sign": {"agree": 3, "disagree": 0}, "on_each_pair's_order": {"agree": 3, "disagree": 0}, "mean_difference": -0.133, "mean_absolute_difference_as_percent_of_the_mean_size": 14.2, "mean_absolute_difference_in_changes_between_members_as_percent_of_their_mean_size": 10.4}, "TASK against r²SCAN+rVV10": {"on_each_member's_sign": {"agree": 3, "disagree": 0}, "on_each_pair's_order": {"agree": 3, "disagree": 0}, "mean_difference": 0.327, "mean_absolute_difference_as_percent_of_the_mean_size": 34.8, "mean_absolute_difference_in_changes_between_members_as_percent_of_their_mean_size": 21.7}}}, {"quantity": "the upward polarisation in the film's middle, as a share of the bulk's at the same strain, after relaxing from the upward state", "methods_and_checks": ["Each is a shorted, periodic stack at 0 K, relaxed in r²SCAN+rVV10 in VASP from one domain, with interfaces that the learned potential PET-MAD proposed. The other methods are single points on that structure. The electrodes are strained onto the film, by amounts and in cells that can differ between members. An alloy is one ordered arrangement. A stack with an electrode of pure Fe, Co or Ni has collinear spin, and any other has no spin, even if it's magnetic. The barriers' changes on switching also miss our mark. Eight are a mean of 0.7 eV (130%) from measured ones, which is worse than guessing no change. SrRuO₃'s screening length on BaTiO₃ is 2.1 and 3.4 times two measured ones. An electrode twice as thick moved two stacks' changes by 0.05 eV (14 and 10%). Faces of nearly the same energy can have very different barriers, and the search can miss a lower one. Between HfO₂, Hf₀.₅Zr₀.₅O₂ and ZrO₂ on one electrode, beyond the usual shift between those films, 30% of the barriers differed by over 0.25 eV (14% of their mean), and the worst by 2.5 eV, which can reverse the change on switching. So such a difference may come from the face that was found, and not from the film or electrode."], "members": [{"member": "Mo(110)", "note": "Its cell has 86 Å², with an electrode strained by up to 6%.", "r²SCAN+rVV10": 1.03}, {"member": "Pt(111)", "note": "Its cell has 29 Å², with an electrode strained by up to 4%.", "r²SCAN+rVV10": 1.01}, {"member": "Ti-ended TiN(111)", "note": "Its cell has 29 Å², with an electrode strained by up to 4%. It has doubts on a band edge that may pin a lower method.", "r²SCAN+rVV10": 1.1}]}, {"quantity": "the top electrode's electron barrier with the polarisation pointing away from it, less that with it pointing towards it, in eV", "methods_and_checks": ["Each is a shorted, periodic stack at 0 K, relaxed in r²SCAN+rVV10 in VASP from one domain, with interfaces that the learned potential PET-MAD proposed. The other methods are single points on that structure. The electrodes are strained onto the film, by amounts and in cells that can differ between members. An alloy is one ordered arrangement. A stack with an electrode of pure Fe, Co or Ni has collinear spin, and any other has no spin, even if it's magnetic. A barrier is the distance from the Fermi level to the film's band edge, extrapolated to its outermost cations along the straight line of the electrostatic potential at its middle's atoms, whose slope is the field. In a polar (001) fluorite that line is fitted with a tail from each face, which falls to 31% a plane, so its field is the one that the middle would have without the faces' distortions. A cubic electrode on a perovskite starts from one registry in both polarities, and otherwise each polarity has its own lowest interfaces. A change in their bonding can outweigh the imperfect screening, and reverse the sign. The barriers' changes on switching also miss our mark. Eight are a mean of 0.7 eV (130%) from measured ones, which is worse than guessing no change. SrRuO₃'s screening length on BaTiO₃ is 2.1 and 3.4 times two measured ones. An electrode twice as thick moved two stacks' changes by 0.05 eV (14 and 10%). Faces of nearly the same energy can have very different barriers, and the search can miss a lower one. Between HfO₂, Hf₀.₅Zr₀.₅O₂ and ZrO₂ on one electrode, beyond the usual shift between those films, 30% of the barriers differed by over 0.25 eV (14% of their mean), and the worst by 2.5 eV, which can reverse the change on switching. So such a difference may come from the face that was found, and not from the film or electrode."], "members": [{"member": "Mo(110)", "note": "Its cell has 86 Å², with an electrode strained by up to 6%.", "r²SCAN+rVV10": -0.25, "PBEsol": -0.22, "LDA": -0.2, "RPBE": -0.23, "TASK": -0.28}, {"member": "Pt(111)", "note": "Its cell has 29 Å², with an electrode strained by up to 4%.", "r²SCAN+rVV10": -0.1, "PBEsol": -0.1, "LDA": -0.08, "RPBE": -0.1, "TASK": -0.11}, {"member": "Ti-ended TiN(111)", "note": "Its cell has 29 Å², with an electrode strained by up to 4%. It has doubts on a band edge that may pin a lower method.", "r²SCAN+rVV10": -1.05, "PBEsol": -0.94, "LDA": -0.9, "RPBE": -0.97, "TASK": -1.17}], "agreement": {"margin": 0.05, "all methods": {"on_each_member's_sign": {"agree": 3, "disagree": 0}, "on_each_pair's_order": {"agree": 3, "disagree": 0}}, "PBEsol against r²SCAN+rVV10": {"on_each_member's_sign": {"agree": 3, "disagree": 0}, "on_each_pair's_order": {"agree": 3, "disagree": 0}, "mean_difference": 0.0467, "mean_absolute_difference_as_percent_of_the_mean_size": 10.0, "mean_absolute_difference_in_changes_between_members_as_percent_of_their_mean_size": 11.6}, "LDA against r²SCAN+rVV10": {"on_each_member's_sign": {"agree": 3, "disagree": 0}, "on_each_pair's_order": {"agree": 3, "disagree": 0}, "mean_difference": 0.0733, "mean_absolute_difference_as_percent_of_the_mean_size": 15.7, "mean_absolute_difference_in_changes_between_members_as_percent_of_their_mean_size": 13.7}, "RPBE against r²SCAN+rVV10": {"on_each_member's_sign": {"agree": 3, "disagree": 0}, "on_each_pair's_order": {"agree": 3, "disagree": 0}, "mean_difference": 0.0333, "mean_absolute_difference_as_percent_of_the_mean_size": 7.1, "mean_absolute_difference_in_changes_between_members_as_percent_of_their_mean_size": 8.4}, "TASK against r²SCAN+rVV10": {"on_each_member's_sign": {"agree": 3, "disagree": 0}, "on_each_pair's_order": {"agree": 3, "disagree": 0}, "mean_difference": -0.0533, "mean_absolute_difference_as_percent_of_the_mean_size": 11.4, "mean_absolute_difference_in_changes_between_members_as_percent_of_their_mean_size": 11.6}}}, {"quantity": "the top electrode's effective screening length, in Å", "methods_and_checks": ["Each is a shorted, periodic stack at 0 K, relaxed in r²SCAN+rVV10 in VASP from one domain, with interfaces that the learned potential PET-MAD proposed. The other methods are single points on that structure. The electrodes are strained onto the film, by amounts and in cells that can differ between members. An alloy is one ordered arrangement. A stack with an electrode of pure Fe, Co or Ni has collinear spin, and any other has no spin, even if it's magnetic. A barrier is the distance from the Fermi level to the film's band edge, extrapolated to its outermost cations along the straight line of the electrostatic potential at its middle's atoms, whose slope is the field. In a polar (001) fluorite that line is fitted with a tail from each face, which falls to 31% a plane, so its field is the one that the middle would have without the faces' distortions. The effective screening length is ε₀ times the barrier's change on switching, over the displacement field's. A cubic electrode on a perovskite starts from one registry in both polarities, and otherwise each polarity has its own lowest interfaces. A change in their bonding can outweigh the imperfect screening, and reverse the sign. The barriers' changes on switching also miss our mark. Eight are a mean of 0.7 eV (130%) from measured ones, which is worse than guessing no change. SrRuO₃'s screening length on BaTiO₃ is 2.1 and 3.4 times two measured ones. An electrode twice as thick moved two stacks' changes by 0.05 eV (14 and 10%). Faces of nearly the same energy can have very different barriers, and the search can miss a lower one. Between HfO₂, Hf₀.₅Zr₀.₅O₂ and ZrO₂ on one electrode, beyond the usual shift between those films, 30% of the barriers differed by over 0.25 eV (14% of their mean), and the worst by 2.5 eV, which can reverse the change on switching. So such a difference may come from the face that was found, and not from the film or electrode."], "members": [{"member": "Mo(110)", "note": "Its cell has 86 Å², with an electrode strained by up to 6%.", "r²SCAN+rVV10": -0.011}, {"member": "Pt(111)", "note": "Its cell has 29 Å², with an electrode strained by up to 4%.", "r²SCAN+rVV10": -0.005}, {"member": "Ti-ended TiN(111)", "note": "Its cell has 29 Å², with an electrode strained by up to 4%. It has doubts on a band edge that may pin a lower method.", "r²SCAN+rVV10": -0.045}]}, {"quantity": "the field along the polarisation, in MV/cm", "methods_and_checks": ["Each is a shorted, periodic stack at 0 K, relaxed in r²SCAN+rVV10 in VASP from one domain, with interfaces that the learned potential PET-MAD proposed. The other methods are single points on that structure. The electrodes are strained onto the film, by amounts and in cells that can differ between members. An alloy is one ordered arrangement. A stack with an electrode of pure Fe, Co or Ni has collinear spin, and any other has no spin, even if it's magnetic. A barrier is the distance from the Fermi level to the film's band edge, extrapolated to its outermost cations along the straight line of the electrostatic potential at its middle's atoms, whose slope is the field. In a polar (001) fluorite that line is fitted with a tail from each face, which falls to 31% a plane, so its field is the one that the middle would have without the faces' distortions. A cubic electrode on a perovskite starts from one registry in both polarities, and otherwise each polarity has its own lowest interfaces. A change in their bonding can outweigh the imperfect screening, and reverse the sign. The barriers' changes on switching also miss our mark. Eight are a mean of 0.7 eV (130%) from measured ones, which is worse than guessing no change. SrRuO₃'s screening length on BaTiO₃ is 2.1 and 3.4 times two measured ones. An electrode twice as thick moved two stacks' changes by 0.05 eV (14 and 10%). Faces of nearly the same energy can have very different barriers, and the search can miss a lower one. Between HfO₂, Hf₀.₅Zr₀.₅O₂ and ZrO₂ on one electrode, beyond the usual shift between those films, 30% of the barriers differed by over 0.25 eV (14% of their mean), and the worst by 2.5 eV, which can reverse the change on switching. So such a difference may come from the face that was found, and not from the film or electrode."], "members": [{"member": "Mo(110)", "note": "Its cell has 86 Å², with an electrode strained by up to 6%.", "r²SCAN+rVV10": 1.44, "PBEsol": 1.32, "LDA": 1.21, "RPBE": 1.37, "TASK": 1.64}, {"member": "Pt(111)", "note": "Its cell has 29 Å², with an electrode strained by up to 4%.", "r²SCAN+rVV10": 0.6, "PBEsol": 0.58, "LDA": 0.49, "RPBE": 0.57, "TASK": 0.67}, {"member": "Ti-ended TiN(111)", "note": "Its cell has 29 Å², with an electrode strained by up to 4%. It has doubts on a band edge that may pin a lower method.", "r²SCAN+rVV10": 6.15, "PBEsol": 5.49, "LDA": 5.3, "RPBE": 5.68, "TASK": 6.85}], "agreement": {"margin": 0.3, "all methods": {"on_each_member's_sign": {"agree": 3, "disagree": 0}, "on_each_pair's_order": {"agree": 3, "disagree": 0}}, "PBEsol against r²SCAN+rVV10": {"on_each_member's_sign": {"agree": 3, "disagree": 0}, "on_each_pair's_order": {"agree": 3, "disagree": 0}, "mean_difference": -0.267, "mean_absolute_difference_as_percent_of_the_mean_size": 9.8, "mean_absolute_difference_in_changes_between_members_as_percent_of_their_mean_size": 11.5}, "LDA against r²SCAN+rVV10": {"on_each_member's_sign": {"agree": 3, "disagree": 0}, "on_each_pair's_order": {"agree": 3, "disagree": 0}, "mean_difference": -0.397, "mean_absolute_difference_as_percent_of_the_mean_size": 14.5, "mean_absolute_difference_in_changes_between_members_as_percent_of_their_mean_size": 13.3}, "RPBE against r²SCAN+rVV10": {"on_each_member's_sign": {"agree": 3, "disagree": 0}, "on_each_pair's_order": {"agree": 3, "disagree": 0}, "mean_difference": -0.19, "mean_absolute_difference_as_percent_of_the_mean_size": 7.0, "mean_absolute_difference_in_changes_between_members_as_percent_of_their_mean_size": 7.9}, "TASK against r²SCAN+rVV10": {"on_each_member's_sign": {"agree": 3, "disagree": 0}, "on_each_pair's_order": {"agree": 3, "disagree": 0}, "mean_difference": 0.323, "mean_absolute_difference_as_percent_of_the_mean_size": 11.8, "mean_absolute_difference_in_changes_between_members_as_percent_of_their_mean_size": 11.4}}}]}